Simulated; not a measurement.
{"formula": "Li2Sn(BO3)2", "space_group": "P-3", "property": "one free layer's structure and bands, and the energy to peel it off the crystal", "method": {"name": "r²SCAN+rVV10, with HSE06 for the gap that is marked so", "program": "dft", "known_error": "In our tests its exfoliation energies lay within the wide scatter of measurements for three crystals and 35% under the one measurement for a fourth, the gaps of 11 monolayers were on average a fifth narrower than tunnelling spectra give on a substrate (which itself narrows them), and the ionisation energies of three dichalcogenides were within 0.15 eV of the usual values on a substrate, so that with the narrow gaps their affinities came out 0.4 to 0.6 eV too large, while wide-gap BN's ionisation energy was 1.5 eV too small. Those tests were all without HSE06."}, "notes": ["The layer's other figures leave out spin–orbit coupling.", "The layer was relaxed with about 14 Å of vacuum between its images, keeping its symmetry, and wasn't tested for distortions or unstable vibrations. Its cell is converged to about 0.3% by its stress, with any steps made between relaxations in fixed cells.", "The space group and the ground state are the bulk crystal's, as are the sizes of the errors in the later notes, though their warnings about the method hold for the layer too.", "The remaining notes are on the crystal's structure and ground state.", "The gap in r²SCAN+rVV10 is typically 20 to 30% too narrow, by our tests."], "caution": "Some of these results are doubtful; see the notes after them.", "structure": {"free_layer": {"layer_group_in_its_standard_setting": "p-3", "cell": {"a": 4.822, "b": 4.822, "gamma": 120.0}, "columns": ["element", "x", "y", "height_Å"], "atoms": [["Li", 0.3333, 0.6667, -1.725], ["Li", 0.6667, 0.3333, 1.725], ["Sn", 0.0, 0.0, 0.0], ["B", 0.6667, 0.3333, -1.205], ["B", 0.3333, 0.6667, 1.205], ["O", 0.3714, 0.3122, -1.216], ["O", 0.6878, 0.0592, -1.216], ["O", 0.9408, 0.6286, -1.216], ["O", 0.0592, 0.3714, 1.216], ["O", 0.3122, 0.9408, 1.216], ["O", 0.6286, 0.6878, 1.216]], "relaxed_in": "r²SCAN+rVV10"}, "bulk_crystal": {"cell": {"a": 4.822, "c": 5.608}, "sites": [["Li", "2d", "1/3", "2/3", 0.3206], ["Sn", "1a", 0, 0, 0], ["B", "2d", "1/3", "2/3", 0.793], ["O", "6g", 0.0582, 0.3729, 0.7852]], "relaxed_in": "r²SCAN+rVV10", "starting_structure": "a calculated one from the Alexandria database"}}, "values": {"exfoliation_energy_meV_per_Å2": 16.2, "exfoliation_energy_meV_per_atom": 30, "exfoliation_energy_from_a_better_stacking_meV_per_Å2": 39.5, "layer_band_gap_eV": 4.84, "layer_gap_is_direct": false, "layer_least_direct_gap_eV": 5.17, "layer_valence_top_at": "M", "layer_conduction_bottom_at": "Γ", "layer_band_gap_hse06_eV": 5.87, "layer_band_gap_with_spin_orbit_eV": 4.84, "layer_ionisation_energy_eV": 6.17, "layer_electron_affinity_eV": 1.33, "layer_magnetic_order": "none", "layer_thickness_between_outermost_nuclei_Å": 3.45, "layer_strain_when_freed_percent": 0.0, "layer_spacing_in_the_crystal_Å": 5.61, "shortest_contact_between_layers_Å": 2.65}, "ground_state": {"method": "r²SCAN+rVV10", "program": "dft", "energy_above_hull_meV_per_atom": 72, "magnetic_order": "none"}, "notes_on_the_results": {"notes": ["By an estimate from runs of rigid layers, the crystal would gain 23.3 meV/Å² by sliding its layers to another stacking.", "Where the edges lie is less sure than the gap, since other valleys may come close.", "In HSE06, by the DFT code, at the same positions and without spin–orbit coupling, the layer's gap is 5.87 eV, indirect by 0.31 eV. The crystal's gap in HSE06 is 5.73 eV.", "In the DFT code's r²SCAN+rVV10, the layer's gap is 4.84 eV with spin–orbit coupling and 4.84 eV without.", "The lowest empty level lies so near the vacuum's that it may be a diffuse state, which spreads out from the layer's faces. Its depth, and so the gap and the affinity, can depend much on the functional.", "The shortest contact between the crystal's layers is Li–B, which may be partly a chemical bond, unlike those in the van der Waals crystals of our tests."]}, "run_times": {"this_property": ["r²SCAN+rVV10 single point, 27 runs (11 atoms): from 6 s to 19 s (both of those: 5×5×5 k-mesh) on 4 vCPUs (Intel Xeon), summing to 4.7 min.", "r²SCAN+rVV10 relaxation in a fixed cell, 2 runs (11 atoms, 25 k-points, cell with vacuum): 10 s (6 steps) and 11 s (5 steps) on 4 vCPUs (Intel Xeon).", "r²SCAN+rVV10 single point with band energies, 2 runs (11 atoms, 25 k-points, bands at 36 k-points, cell with vacuum): 7 to 13 s each on 16 vCPUs (Intel Xeon).", "r²SCAN+rVV10 single point with band energies, 2 runs (11 atoms, 25 k-points, bands at 33 k-points, cell with vacuum): 27 to 29 s each on 4 vCPUs (Intel Xeon).", "HSE06 single point, 2 runs (11 atoms): 7 s (4×4×4 k-mesh) and 13 s (32 k-points, cell with vacuum) on 16 vCPUs (Intel Xeon).", "r²SCAN+rVV10+SOC single point with band energies (11 atoms, 32 k-points, bands at 11 k-points, cell with vacuum): 8 s on 16 vCPUs (Intel Xeon).", "Together these used 37 vCPU-minutes."]}}